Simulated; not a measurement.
{"material": "amorphous Al₂O₃ on Ge", "family": "amorphous oxides melted in DFT on cubic channels", "design": {"channel": "Ge", "host": "Al", "guest": null, "share": 0.1, "nitrogen": 0}, "what": "band alignment of amorphous Al₂O₃ and Ge(001), as the mean of 10 stacks", "method": "A stack is periodic, with two abrupt interfaces on Ge(001), and has no native oxide, interlayer, hydrogen or fixed charge. The insulator has just enough extra anions to take the electrons of the faces' cut bonds. The insulator was first melted and quenched between the faces by the learned potential PET-MAD. It was melted again by Langevin dynamics in r²SCAN (420 eV, Γ point, steps of 3 fs, every mass set to 25 u), for 3.6 ps at 4500 K, and cooled over 8.1 ps. The channel was held as the potential had left it, and its outer three planes were freed below 1100 K. Then r²SCAN relaxed it for up to about eight steps at one k-point, with the channel's inner planes held, and lined up the two sides by the potentials at their atoms. The insulator's edges are medians over 6 cells of the glass alone, which PET-MAD quenched and r²SCAN relaxed. They are from PBE0 with 1/ε∞ of exact exchange, in one snapshot of PET-MAD's zero-point and 300 K vibrations. The channel's edges are HSE06's at r²SCAN's lattice, with the valence edge raised as spin–orbit coupling raises r²SCAN's. The code is our DFT code, but for the channel's lattice and spin–orbit shift and the glass's ε∞, which are VASP's. The optical permittivity is from r²SCAN in VASP.", "check_against_measurements": {"summary": "This method failed its check, on eight pairs whose measured values were already known, all by internal photoemission in one group. The insulator's conduction edge over the channel's valence edge was 0.46 eV off about its mean miss (root mean square), where 0.35 was asked. The same stacks gave about 0.6 without the DFT melt, and one value for every pair would give 0.22. The edge lay 0.4 eV too low on silicon, on average, with ZrO₂'s 0.9 eV too low, and 0.4 eV too high on Ge and GaAs. Barriers for holes weren't scored. The channel's gap, which the barrier for electrons subtracts, is unchecked, as are the density, the permittivity and the bonds.", "properties": {}}, "caveats": ["The channel's faces keep much of the shape that the potential gave them. In trials, about three quarters of silicon's bonds to the insulator outlasted the DFT melt, and a third of Ge's and GaAs's. A silica-rich glass may melt only in part, as half or more of a silica layer's bonds outlasted it too.", "A stack has a gap if r²SCAN gives it over 0.3 eV at its one k-point. The others are averaged in, and the mean is unsound if they are the majority.", "By our own rule, a cell is partly crystallised if its cations' strongest Bragg peak is over half a perfect crystal's. Glassy ones have 0.15 to 0.4 of it, and some lie between.", "The hybrid's gaps of these glasses can miss those of real films by about 2 eV either way. Silica's is 9.9 eV against a measured 8.9 (Afanas'ev and Stesmans, 2000)."], "against_photoemission": "In this design's mean, the insulator's conduction edge over the channel's valence edge is 0.40 eV above one group's measured value, and the barrier for holes is 0.80 eV above what follows from that group's gap of the insulator. Without the DFT melt, the insulator's conduction edge over the channel's valence edge is 0.47 eV above one group's measured value, and the barrier for holes is 0.73 eV above what follows from that group's gap of the insulator.", "percent_of_stacks_with_a_gap": 80.0, "channel_gap_ev": 0.618, "values": {"electron_barrier_ev": 2.633, "hole_barrier_ev": 3.999, "insulator_gap_ev": 7.25}, "standard_errors_of_sampling": {"electron_barrier_ev": 0.137, "hole_barrier_ev": 0.161, "insulator_gap_ev": 0.106}, "standard_deviation_between_stacks_ev": 0.429, "with_the_glass_edges_from": {"r2scan": {"electron_barrier_ev": 1.771, "hole_barrier_ev": 1.85}, "hse06": {"electron_barrier_ev": 1.986, "hole_barrier_ev": 2.713}, "dielectric_dependent_pbe0_at_rest": {"electron_barrier_ev": 2.728, "hole_barrier_ev": 4.007}}, "partly_crystallised_but_counted_with_the_rest": {"stacks": "0 of 10", "cells_of_the_glass": "0 of 6"}, "without_the_dft_melt": {"electron_barrier_ev": 2.698, "hole_barrier_ev": 3.934}, "definitions": "The barrier for holes is the channel's valence edge less the insulator's, and that for electrons is the insulator's conduction edge less the channel's. By our own rule, the glass's valence edge passes over one filled level for every 20 anions, which in oxides usually puts it 0.2 to 0.7 eV under the highest, and with nitrogen can put it further. Its conduction edge passes over up to as many empty levels that are spread over fewer than ten atoms.", "run_times": ["r²SCAN and HSE06 on the channel's crystal in our DFT code (8 atoms): 44 s on 16 vCPUs (Intel Xeon).", "melt, quench and vibrations of the glass with PET-MAD, 6 runs (125 atoms): 1,840 to 2,189 s each on 4 vCPUs (Intel Xeon).", "r²SCAN relaxation of the glass in our DFT code, 6 runs (125 atoms): 111 to 282 s each on 16 vCPUs (AMD EPYC, Intel Xeon).", "levels of the glass in our DFT code, once with HSE06 and twice with dielectric-dependent PBE0, 6 runs (125 atoms): 141 to 354 s each on 16 vCPUs (AMD EPYC, Intel Xeon).", "melt and quench of the insulator on the channel with PET-MAD, 10 runs (254 atoms): 666 to 2,299 s each on 16 vCPUs (AMD EPYC, Intel Xeon).", "r²SCAN dynamics of the stack in our DFT code, 390 runs (254 atoms): 578 to 5,169 s each on 16 vCPUs (AMD EPYC, Intel Xeon).", "r²SCAN relaxation of the stack in our DFT code, 20 runs (254 atoms): 151 to 1,017 s each on 16 vCPUs (AMD EPYC, Intel Xeon)."]}